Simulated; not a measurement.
{"series": "Loss of a proton from Pt(II) with 1 × malonate, at a net charge of q", "what_changes": "the net charge q, by protons", "about": "These values are gathered from the members' own records, and the series may have further members that aren't given here. A pair of members is compared in the methods that have both. The methods disagree on it if two put it in opposite orders, each by more than any stated margin, and it's otherwise too close to tell if one is within that margin. Signs are counted likewise. A percentage is null where the mean size is within the margin. Agreement between methods doesn't show that they're right.", "quantities": [{"quantity": "pKa, with 12 outer waters", "methods_and_checks": ["Single points in def2-TZVPD and SMD water, with any CCSD(T) in a local approximation (DLPNO) and near its basis limit, on B3LYP-D4's structures and vibrations of the lowest forms that a learned potential proposed, at 25 °C. Any CCSD(T) has ωB97M-V's outer waters. All methods share their arrangements, which scatter by about 6 kJ/mol a solute, so small differences between members may be chance. Against 183 pKa values of complexes and oxoacids that were measured, or follow from measured constants, ωB97M-V's values with 12 outer waters were 1.6 powers of ten off on average (26% of their mean size), with a mean error of −0.3. The other methods' average misses were: PBE0-D3(BJ) 2.2, r²SCAN-D4 2.6, CCSD(T) 2.1 (on 81). Between like-charged cases that differ only in the ion or the ligand, the 1548 changes were off by 55% of their measured mean size, and 90% of the 1221 of a power of ten or more had the right sign. Within one oxidation state, the 563 changes were off by 80% of their measured mean size, and 85% of the 362 of a power of ten or more had the right sign. The check of ωB97M-V, whose marks were 2 powers of ten, 50% and 85%, was missed. "], "members": [{"member": "q = +1", "note": "[Pt(C₃H₃O₄)(H₂O)₃]⁺ ⇌ [Pt(C₃H₂O₄)(H₂O)₂] + H₂O + H⁺. Its record lists a doubt.", "ωB97M-V": -1.6, "PBE0-D3(BJ)": -2.2, "r²SCAN-D4": -2.9, "CCSD(T)": -2.5}, {"member": "q = 0", "note": "[Pt(C₃H₂O₄)(H₂O)₂] ⇌ [Pt(C₃H₂O₄)(OH)(H₂O)]⁻ + H⁺. Its record lists a doubt.", "ωB97M-V": 6.8, "PBE0-D3(BJ)": 5.3, "r²SCAN-D4": 5.5, "CCSD(T)": 7.3}], "agreement": {"margin": 0.5, "all methods": {"on_each_member's_sign": {"agree": 2, "disagree": 0}, "on_each_pair's_order": {"agree": 1, "disagree": 0}}, "PBE0-D3(BJ) against ωB97M-V": {"on_each_member's_sign": {"agree": 2, "disagree": 0}, "on_each_pair's_order": {"agree": 1, "disagree": 0}, "mean_difference": -1.05, "mean_absolute_difference_as_percent_of_the_mean_size": 25.0, "mean_absolute_difference_in_changes_between_members_as_percent_of_their_mean_size": 10.7}, "r²SCAN-D4 against ωB97M-V": {"on_each_member's_sign": {"agree": 2, "disagree": 0}, "on_each_pair's_order": {"agree": 1, "disagree": 0}, "mean_difference": -1.3, "mean_absolute_difference_as_percent_of_the_mean_size": 31.0, "mean_absolute_difference_in_changes_between_members_as_percent_of_their_mean_size": 0.0}, "CCSD(T) against ωB97M-V": {"on_each_member's_sign": {"agree": 2, "disagree": 0}, "on_each_pair's_order": {"agree": 1, "disagree": 0}, "mean_difference": -0.2, "mean_absolute_difference_as_percent_of_the_mean_size": 16.7, "mean_absolute_difference_in_changes_between_members_as_percent_of_their_mean_size": 16.7}}}, {"quantity": "pKa, with no outer waters", "methods_and_checks": ["Single points in def2-TZVPD and SMD water, with any CCSD(T) in a local approximation (DLPNO) and near its basis limit, on B3LYP-D4's structures and vibrations of the lowest forms that a learned potential proposed, at 25 °C. Each species' form was chosen by ωB97M-V, allowing for outer waters, and so needn't be its lowest without them, or in another method. Against 184 pKa values of complexes and oxoacids that were measured, or follow from measured constants, ωB97M-V's values with no outer waters were 3.7 powers of ten off on average (61% of their mean size), with a mean error of −1.6. The other methods' average misses were: PBE0-D3(BJ) 3.7, r²SCAN-D4 3.6, LC-ωPBE-D3(BJ) 3.8, CCSD(T) 4.3 (on 98). Between like-charged cases that differ only in the ion or the ligand, the 1583 changes were off by 91% of their measured mean size, and 87% of the 1256 of a power of ten or more had the right sign. Within one oxidation state, the 564 changes were off by 118% of their measured mean size, and 85% of the 363 of a power of ten or more had the right sign. The check of ωB97M-V, whose marks were 2 powers of ten, 50% and 85%, was missed. "], "members": [{"member": "q = +1", "note": "[Pt(C₃H₃O₄)(H₂O)₃]⁺ ⇌ [Pt(C₃H₂O₄)(H₂O)₂] + H₂O + H⁺. Its record lists a doubt.", "ωB97M-V": -6.3, "PBE0-D3(BJ)": -4.1, "r²SCAN-D4": -5.5, "LC-ωPBE-D3(BJ)": -4.3, "CCSD(T)": -5.6}, {"member": "q = 0", "note": "[Pt(C₃H₂O₄)(H₂O)₂] ⇌ [Pt(C₃H₂O₄)(OH)(H₂O)]⁻ + H⁺. Its record lists a doubt.", "ωB97M-V": 3.2, "PBE0-D3(BJ)": 5.5, "r²SCAN-D4": 4.0, "LC-ωPBE-D3(BJ)": 5.9, "CCSD(T)": 5.4}], "agreement": {"margin": 0.5, "all methods": {"on_each_member's_sign": {"agree": 2, "disagree": 0}, "on_each_pair's_order": {"agree": 1, "disagree": 0}}, "PBE0-D3(BJ) against ωB97M-V": {"on_each_member's_sign": {"agree": 2, "disagree": 0}, "on_each_pair's_order": {"agree": 1, "disagree": 0}, "mean_difference": 2.25, "mean_absolute_difference_as_percent_of_the_mean_size": 47.4, "mean_absolute_difference_in_changes_between_members_as_percent_of_their_mean_size": 1.1}, "r²SCAN-D4 against ωB97M-V": {"on_each_member's_sign": {"agree": 2, "disagree": 0}, "on_each_pair's_order": {"agree": 1, "disagree": 0}, "mean_difference": 0.8, "mean_absolute_difference_as_percent_of_the_mean_size": 16.8, "mean_absolute_difference_in_changes_between_members_as_percent_of_their_mean_size": 0.0}, "LC-ωPBE-D3(BJ) against ωB97M-V": {"on_each_member's_sign": {"agree": 2, "disagree": 0}, "on_each_pair's_order": {"agree": 1, "disagree": 0}, "mean_difference": 2.35, "mean_absolute_difference_as_percent_of_the_mean_size": 49.5, "mean_absolute_difference_in_changes_between_members_as_percent_of_their_mean_size": 7.4}, "CCSD(T) against ωB97M-V": {"on_each_member's_sign": {"agree": 2, "disagree": 0}, "on_each_pair's_order": {"agree": 1, "disagree": 0}, "mean_difference": 1.45, "mean_absolute_difference_as_percent_of_the_mean_size": 30.5, "mean_absolute_difference_in_changes_between_members_as_percent_of_their_mean_size": 15.8}}}]}